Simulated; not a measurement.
{"formula": "Cu5Zn7In", "space_group": "Imm2", "property": "plasma frequency and Fermi velocity", "method": {"name": "r²SCAN", "program": "The DFT code and BoltzTraP2 26.3.1", "known_error": "In our tests on 28 metals, its plasma frequencies missed the measured ones by 13% in the median and were mostly too high, most of all in the magnets Fe and FeSn, at 1.7 and 2.6 times the measured."}, "notes": ["BoltzTraP2 interpolated the bands from 4508 irreducible k-points. The sums over the Fermi surface are at 300 K, without spin–orbit coupling. The plasma frequency is Drude's, unscreened. All electrons are taken to have one mean free path λ, which isn't calculated. Correlations that make electrons heavier are left out."], "values": {"plasma_frequency_eV": 5.21, "rms_fermi_velocity_1e5_m_per_s": 9.36, "resistivity_times_mean_free_path_1e-16_ohm_m2": 18.1, "lowest_plasma_frequency_eV": 5.09, "highest_plasma_frequency_eV": 5.29, "resistivity_times_mean_free_path_along_best_axis_1e-16_ohm_m2": 17.8, "resistivity_times_mean_free_path_along_worst_axis_1e-16_ohm_m2": 18.3}, "structure": {"cell": {"a": 4.92, "b": 8.566, "c": 8.534}, "sites": [["Cu", "2a", 0, 0, 0], ["Cu", "8e", 0.2487, 0.2496, 0.4765], ["Zn", "2a", 0, 0, 0.4514], ["Zn", "2b", 0, 0.5, 0.0693], ["Zn", "2b", 0, 0.5, 0.3778], ["Zn", "4d", 0, 0.1517, 0.7319], ["Zn", "4d", 0, 0.2124, 0.2238], ["In", "2b", 0, 0.5, 0.7139]], "relaxed_in": "r²SCAN", "starting_structure": "a calculated one from the Alexandria database"}, "ground_state": {"method": "r²SCAN", "program": "dft", "energy_above_hull_meV_per_atom": 67, "magnetic_order": "none"}, "notes_on_the_results": {"notes": ["The plasma frequency is 5.29 eV along b, 5.26 along c and 5.09 along a, with a root mean square of 5.21. On their own k-mesh, these sums have 0.16 states per eV and atom at the Fermi level.", "The resistivity times λ is 17.8 × 10⁻¹⁶ Ω m² along b, 18.3 along c and 18.3 along a, with a harmonic mean of 18.1."]}, "run_times": {"this_property": ["r²SCAN single point with band energies, 14 runs (13 atoms, 256 k-points): from 28 s (bands at 72 k-points) to 2.4 min (bands at 902 k-points) on 16 vCPUs (Intel Xeon), summing to 21 min.", "BoltzTraP2, band interpolation and Boltzmann transport, 4 runs (13 atoms, 7 bands): from 14 s (72 irreducible k-points) to 28 s (1,408 irreducible k-points) on 4 vCPUs (AMD EPYC), summing to 76 s.", "BoltzTraP2, band interpolation and Boltzmann transport (13 atoms, 7 bands, 4,508 irreducible k-points): 68 s on 32 vCPUs (AMD EPYC).", "Together these used 6.3 vCPU-hours."]}}